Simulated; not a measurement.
{"formula": "C7H12ClNO3S", "space_group": "P-1", "property": "Bader charges", "method": {"name": "r²SCAN+rVV10, with Bader's analysis of the density", "program": "our DFT code", "known_error": "In our tests on over 100 crystals, our DFT code's and VASP's mean charges of an element differed by 0.01 e in the median, and by about 0.3 e at most, in perchlorates, where our DFT code's match a calculation with all the electrons."}, "notes": ["Sites are numbered by element in the order of the structure's list, and are given only where an element's atoms differ by 0.05 e or more.", "A Bader charge is not an oxidation state: in a salt it's usually smaller, and in an alloy it also counts how the atoms share the space.", "Our own script averages the atoms' charges, and gives any maximum of the density on a bond between two like atoms of a non-metal or metalloid to those atoms.", "The remaining notes are on the crystal's structure and ground state.", "In a crystal of molecules, the gap in r²SCAN+rVV10 was typically 35 to 45% narrower than by G₀W₀ in our tests."], "structure": {"cell": {"a": 6.934, "b": 7.362, "c": 10.868, "alpha": 106.81, "beta": 97.16, "gamma": 109.05}, "sites": [["C", "2i", 0.1794, 0.3658, 0.3821], ["C", "2i", 0.1781, 0.4054, 0.1542], ["C", "2i", 0.2184, 0.3907, 0.6215], ["C", "2i", 0.2229, 0.4874, 0.3016], ["C", "2i", 0.2393, 0.4755, 0.5163], ["C", "2i", 0.2763, 0.4635, 0.8515], ["C", "2i", 0.3138, 0.6921, 0.3794], ["H", "2i", 0.0524, 0.0853, 0.4004], ["H", "2i", 0.0114, 0.3128, 0.1096], ["H", "2i", 0.0671, 0.9057, 0.7443], ["H", "2i", 0.1133, 0.3747, 0.8466], ["H", "2i", 0.1682, 0.0787, 0.2716], ["H", "2i", 0.2222, 0.5317, 0.1169], ["H", "2i", 0.2638, 0.3068, 0.1207], ["H", "2i", 0.2556, 0.9857, 0.9496], ["H", "2i", 0.3413, 0.6024, 0.9389], ["H", "2i", 0.3671, 0.3672, 0.8496], ["H", "2i", 0.3607, 0.8187, 0.3434], ["H", "2i", 0.4053, 1.0185, 0.8564], ["O", "2i", 0.1463, 0.206, 0.6009], ["O", "2i", 0.2655, 1.0133, 0.8674], ["O", "2i", 0.2873, 0.5353, 0.7411], ["N", "2i", 0.0786, 0.1459, 0.3271], ["S", "2i", 0.3477, 0.7347, 0.5449], ["Cl", "2i", 0.2758, 0.9222, 0.1322]], "relaxed_in": "r²SCAN+rVV10", "starting_structure": "a measured one from the Crystallography Open Database"}, "values": {"mean_charges_e": {"C": 0.28, "H": 0.28, "O": -1.21, "N": -1.23, "S": 0.33, "Cl": -0.75}, "charges_of_unlike_sites_e": {"C1": 0.34, "C2": -0.03, "C3": 1.67, "C4": 0.06, "C5": -0.19, "C6": 0.39, "C7": -0.28, "H1": 0.51, "H2": 0.06, "H3": 0.56, "H4": 0.08, "H5": 0.5, "H6": 0.06, "H7": 0.06, "H8": 0.61, "H9": 0.07, "H10": 0.08, "H11": 0.14, "H12": 0.61, "O1": -1.24, "O2": -1.24, "O3": -1.15}, "mean_basin_volumes_Å3": {"C": 9.2, "H": 4.6, "O": 17.3, "N": 13.3, "S": 24.9, "Cl": 33.3}}, "ground_state": {"method": "r²SCAN+rVV10", "program": "our DFT code", "energy_above_hull_meV_per_atom": 161, "magnetic_order": "none"}, "notes_on_the_results": {"notes": ["The remaining notes are on the crystal's structure and ground state.", "Its volume ends 7% smaller than in the measured structure from which it began. The calculation leaves out thermal and zero-point expansion."]}, "run_times": {"this_property": ["Our DFT code, r²SCAN+rVV10 single point with Bader charges (50 atoms, 90 k-points): 28 s on 16 vCPUs (AMD EPYC)."]}}